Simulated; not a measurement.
{"formula": "Ba3CaSn3", "space_group": "Cmcm", "property": "plasma frequency and Fermi velocity", "method": {"name": "r²SCAN", "program": "The DFT code and BoltzTraP2 26.3.1", "known_error": "In our tests on 28 metals, its plasma frequencies missed the measured ones by 13% in the median and were mostly too high, most of all in the magnets Fe and FeSn, at 1.7 and 2.6 times the measured."}, "notes": ["BoltzTraP2 interpolated the bands from 3470 irreducible k-points. The sums over the Fermi surface are at 300 K, without spin–orbit coupling. The plasma frequency is Drude's, unscreened. All electrons are taken to have one mean free path λ, which isn't calculated. Correlations that make electrons heavier are left out."], "caution": "Some of these results are doubtful; see the notes after them.", "structure": {"cell": {"a": 5.246, "b": 12.536, "c": 16.811}, "sites": [["Ba", "4c", 0, 0.0245, 0.25], ["Ba", "8f", 0, 0.293, 0.1103], ["Ca", "4a", 0, 0, 0], ["Sn", "4c", 0, 0.727, 0.25], ["Sn", "8f", 0, 0.4074, 0.5992]], "relaxed_in": "r²SCAN", "starting_structure": "a calculated one from the Alexandria database"}, "values": {"plasma_frequency_eV": 0.79, "rms_fermi_velocity_1e5_m_per_s": 2.94, "resistivity_times_mean_free_path_1e-16_ohm_m2": 244, "lowest_plasma_frequency_eV": 0.54, "highest_plasma_frequency_eV": 1.08, "resistivity_times_mean_free_path_along_best_axis_1e-16_ohm_m2": 134, "resistivity_times_mean_free_path_along_worst_axis_1e-16_ohm_m2": 458}, "ground_state": {"method": "r²SCAN", "program": "dft", "energy_above_hull_meV_per_atom": 63, "magnetic_order": "none"}, "notes_on_the_results": {"notes": ["The plasma frequency is 1.08 eV along a, 0.62 along c and 0.54 along b, with a root mean square of 0.79. On their own k-mesh, these sums have 0.11 states per eV and atom at the Fermi level.", "The resistivity times λ is 134 × 10⁻¹⁶ Ω m² along a, 379 along c and 458 along b, with a harmonic mean of 244.", "In this method it has few carriers, whose number rests on a slight overlap of the bands, so these figures are only rough."]}, "run_times": {"this_property": ["r²SCAN single point with band energies, 12 runs (14 atoms, 96 k-points): from 18 s (bands at 40 k-points) to 2.6 min (bands at 1,735 k-points) on 16 vCPUs (AMD EPYC), summing to 13 min.", "BoltzTraP2, band interpolation and Boltzmann transport, 5 runs (14 atoms, 6 bands): from 2 s (40 irreducible k-points) to 10 s (1,215 irreducible k-points) on 4 vCPUs (AMD EPYC), summing to 19 s.", "BoltzTraP2, band interpolation and Boltzmann transport (14 atoms, 6 bands, 3,470 irreducible k-points): 39 s on 32 vCPUs (AMD EPYC).", "Together these used 3.8 vCPU-hours."]}}